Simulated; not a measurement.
{"formula": "SrZrO3", "space_group": "Pnma", "property": "relaxed structure and ground state", "method": {"name": "HSEsol", "program": "dft", "in_general": "The crystal is relaxed with density functional theory in a plane-wave PAW code, using HSEsol, a hybrid of PBEsol with a quarter of exact exchange at short range, with spin. DFT starts from a learned potential's guess (PET-MAD or PET-OMat) where that lies near the starting structure, and from the starting structure too where the guess goes far. A few collinear magnetic orders are tried wherever a moment survives, and the relaxation keeps the starting symmetry unless such an order lowers it. All this is at 0 K, for perfectly ordered crystals, without zero-point energy, spin–orbit coupling, a Hubbard U or long-range dispersion forces. Here r²SCAN relaxes each crystal first and searches its magnetic orders. HSEsol then relaxes it again on a coarser k-mesh, and its energy is corrected to the usual mesh by the change that r²SCAN shows between the two. In HSE06, where we tested it, that leaves an error of about 2 meV per atom in an insulator, and up to 20 in a metal. Where both functionals give a crystal no moments and a gap of over 0.15 eV, and r²SCAN shows that the coarser mesh displaces its structure, that is corrected in the same way.", "caveats": ["HSEsol keeps HSE06's screening length, which HSE06's authors chose partly by its agreement with 13 solids' measured band gaps, and this crystal may have been among them."]}, "values": {"volume_Å3_per_atom": 13.48, "density_g_per_cm3": 5.59, "formation_energy_eV_per_atom": -3.511, "band_gap_eV": 5.34, "least_direct_gap_eV": 5.37, "magnetic_order": "none"}, "structure": {"cell": {"a": 5.785, "b": 8.127, "c": 5.734}, "sites": [["Sr", "4c", 0.0316, 0.25, 0.4928], ["Zr", "4a", 0, 0, 0], ["O", "4c", 0.4804, 0.25, 0.5755], ["O", "8d", 0.2144, 0.5399, 0.7142]], "relaxed_in": "HSEsol", "starting_structure": "a measured one from the Crystallography Open Database", "before_relaxation": {"space_group": "Pnma", "cell": {"a": 5.811, "b": 8.196, "c": 5.791}, "sites": [["Sr", "4c", 0.0242, 0.25, 0.496], ["Zr", "4a", 0, 0, 0], ["O", "4c", 0.488, 0.25, 0.589], ["O", "8d", 0.208, 0.525, 0.7197]]}}, "measured": ["Measured at an unlisted temperature: a = 5.811 Å, b = 8.196 Å and c = 5.791 Å (Cavalcante et al., Solid State Sciences 9, 1020, 2007; COD 1528398). The relaxed volume is 2.3% smaller. In the measured cell, the relaxed fractional coordinates put every atom within 0.14 Å of its measured place."], "notes_on_the_results": {"notes": ["Relaxed SrZrO₃: space group Pnma, 20 atoms in the primitive cell, 13.48 Å³ per atom, 5.59 g/cm³", "Neighbours: Sr has 10 O (8 at 2.49 to 2.88 and 2 at 3.22 to 3.27 Å) [2 more O at 3.43 Å]. Zr has 6 O at 2.08 Å [ZrO₆ octahedron]. O1 has 2 Zr at 2.08 Å (155° apart) and 4 Sr (2 at 2.49 to 2.64 and 2 at 3.22 to 3.27 Å). O2 has 2 Zr at 2.08 Å (156° apart) and 3 Sr (1 at 2.52, 1 at 2.76 and 1 at 2.88 Å). The shortest Sr–Zr distance is 3.39 Å.", "Formation energy: −3.511 eV per atom, from fcc Sr (space group Fm-3m, ferromagnetic in the lowest state that our search found in HSEsol, unlike the real metal), ω-Zr (space group P6/mmm; HSEsol puts this form 12 meV per atom lower than hcp Zr) and O₂ molecules.", "Magnetism: no moments.", "r²SCAN had relaxed the crystal to 13.89 Å³ per atom.", "Band gap (HSEsol): 5.34 eV, indirect, from the zone-boundary point k = (0.5, 0, 0.5) to Γ. The least direct gap is 5.37 eV, at Γ. On this structure r²SCAN's gap is 4.37 eV, from a point near k = (0, 0.07, 0.15) to Γ, and its least direct gap is 4.40 eV. Here k is in the reciprocal axes of the conventional cell."]}, "run_times": {"this_calculation": ["r²SCAN single point, 4 runs (20 atoms): from 5 s (18 k-points) to 18 s (36 k-points, spin-polarised) on 4 vCPUs, summing to 50 s.", "r²SCAN relaxation (20 atoms, 36 k-points, 4 steps): 3 s on one H100 GPU.", "HSEsol relaxation (20 atoms, 18 k-points, 6 steps): 4.3 min on 16 vCPUs (Intel Xeon).", "r²SCAN single point with band energies (20 atoms, 36 k-points, bands at 72 k-points): 18 s on 16 vCPUs (AMD EPYC).", "r²SCAN single point with band energies, 2 runs (20 atoms, 36 k-points): 7 s (bands at 10 k-points) and 10 s (bands at 29 k-points) on 4 vCPUs (AMD EPYC).", "HSEsol single point with band energies (20 atoms, 24 k-points, bands at 4 k-points): 39 s on 16 vCPUs (AMD EPYC).", "Together these used 89 vCPU-minutes and 3 s of an H100."]}}